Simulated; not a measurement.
{"reaction": "SiH3Br → SiH3 + Br", "what": "Loss of Br from bromosilane as a radical, in the gas", "about": "Each species is calculated as one uncharged molecule in vacuum, in its lowest form found, whatever its form in a real solid, liquid or vapour. Molecules are chosen to fill series, and some have never been made.", "series": ["Loss of Br from MH3Br as a radical, in the gas", "Loss of X from SiH3X as a radical, in the gas", "Loss of Br from SiBrZ3 as a radical, in the gas", "Loss of Br from SiBrₙH₄₋ₙ as a radical, in the gas"], "method": {"program": "The DFT code, in Gaussian basis sets, with all electrons and scalar relativity (X2C).", "structures": "Shapes, conformers and spins were searched with the learned potential OrbMol-v2. The lowest few of each spin were then relaxed in PBE0-D3(BJ), which also gave the harmonic vibrations. That used x2c-TZVPPall on C and H, and the energies' basis on other atoms.", "energies": "Single points on those structures, each with a search for lower electronic states, in x2c-TZVPPall (quadruple zeta from K on) with added diffuse functions, and with no counterpoise correction. Open shells are unrestricted, and so is a singlet where that lowers it. Each species has the spin that is lowest in ωB97M-V, which is the main method. ωB97M(2) is a double hybrid.", "CCSD(T)": "On restricted Hartree–Fock orbitals, in x2c-TZVPPall, plus MP2's change on going to x2c-QZVPPall with added diffuse functions. Hf to Hg instead have cc-pwCVTZ-PP and cc-pwCVQZ-PP, with core potentials. The valence is correlated, with any shells just under it, and the rest is frozen. It isn't extrapolated to a complete basis.", "thermal_terms": "An ideal gas at 1 bar, of rigid rotors with PBE0-D3(BJ)'s unscaled harmonic vibrations. The entropy of modes under about 100 cm⁻¹ is damped by Grimme's formula. Only one conformer counts, so entropies and free energies of floppy molecules are rough. All the methods share these terms, and the spin–orbit shift.", "charges_and_bond_orders": "Intrinsic charges and spin populations come from the DFT code's own form of intrinsic atomic orbitals, and bond orders are Wiberg–Mayer indices in similar orbitals.", "spin_orbit_coupling": "Only degenerate radicals' first-order lowering is counted, from their PBE0 orbitals, or for a free atom from the DFT code's built-in PBE atom."}, "check_against_measurements": "On 36 measured main-group bond enthalpies (nearly all to H, halogens or alkyls, and none of them to Ga or In), ωB97M-V is off by a mean of 10 kJ/mol (3.1%), and passes the marks that were set beforehand. Its changes between like molecules are 18% off, and 40 of the 40 clear ones have the right sign. The other methods' mean errors are PBE0-D3(BJ) 4.7% on 39, r²SCAN-D4 5.4% on 39, ωB97M(2) 3.3%, CCSD(T) 3.3% on 38. Cases that the two ωB97M functionals were probably fitted to don't count for those.", "check_of_the_search": "Of 139 random reactions that were searched again, with 2.5 times the effort and other random starts, 0 of 263 species and 2 of 32 saddles came out over 4 kJ/mol lower. The largest fall in a barrier was 41 kJ/mol (13%). The reaction enthalpies moved by a mean of 0.1 kJ/mol (0.04%). That leaves out 1 whose repeat hadn't ended.", "products_less_reactants": {"enthalpy_at_298_K_kJ_per_mol": {"ωB97M-V": 381.1, "PBE0-D3(BJ)": 376.2, "r²SCAN-D4": 373.8, "ωB97M(2)": 386.4, "CCSD(T)": 381.0}, "agreement": "The 5 values agree on its sign. They span 13 kJ/mol, or 3% of ωB97M-V's.", "its_parts_kJ_per_mol": {"ωB97M-V electronic energy": 403.4, "spin–orbit shift": -15.4, "PBE0-D3(BJ) zero-point energy": -11.8, "heating to 298 K": 4.8}, "PBE0-D3(BJ)_entropy_at_298_K_J_per_mol_K": 129, "ωB97M-V_Gibbs_energy_at_1_bar_kJ_per_mol": {"298 K": 342, "500 K": 316, "700 K": 290}, "D3(BJ)_dispersion's_part_of_PBE0's_value_kJ_per_mol": 4.4}, "the_broken_bond_in_PBE0-D3(BJ)": {"ligand": "Br", "distances_Å": {"Si–Br": 2.217}, "bond_order": 0.96, "relaxed_force_constant_N_per_m": 234, "ligand's_intrinsic_charge_e": -0.28, "ligand's_Bader_charge_e": -0.72, "electronic_energy_to_part_the_unrelaxed_fragments_kJ_per_mol": 398, "their_relaxation_afterwards_kJ_per_mol": {"the rest": 0, "the ligand": 0}}, "ceilings_on_the_rate": {"method": "A rough ceiling, as no path was searched: the equilibrium constant, times the rate at which the two products would rejoin if every collision of hard spheres 5 Å across did so, and at most kT/h. A barrier to rejoining, a change of spin or the need to line up makes the real rate lower, perhaps by powers of ten. It's the forward rate alone, in the high-pressure limit, so a small molecule at a reactor's pressure can be far slower, and a surface far faster. The rates aren't checked against measurements, and an error of 10 kJ/mol changes one 8-fold at 300 °C. The methods share their entropies, whose error can be tenfold too, and isn't in the spread.", "200 °C": {"log10_of_the_rate_per_s": {"ωB97M-V": -25.4, "PBE0-D3(BJ)": -24.8, "r²SCAN-D4": -24.6, "ωB97M(2)": -26.0, "CCSD(T)": -25.4}, "spread_across_methods_in_powers_of_ten": 1.4, "in_ωB97M-V": {"set_by": "the products' parting", "ΔH_kJ_per_mol": 382, "log10_of_the_prefactor_of_exp(−ΔH/RT)_per_s": 16.8}}, "300 °C": {"log10_of_the_rate_per_s": {"ωB97M-V": -18.1, "PBE0-D3(BJ)": -17.6, "r²SCAN-D4": -17.4, "ωB97M(2)": -18.5, "CCSD(T)": -18.1}, "spread_across_methods_in_powers_of_ten": 1.2, "in_ωB97M-V": {"set_by": "the products' parting", "ΔH_kJ_per_mol": 382, "log10_of_the_prefactor_of_exp(−ΔH/RT)_per_s": 16.8}}, "400 °C": {"log10_of_the_rate_per_s": {"ωB97M-V": -12.9, "PBE0-D3(BJ)": -12.5, "r²SCAN-D4": -12.4, "ωB97M(2)": -13.3, "CCSD(T)": -12.9}, "spread_across_methods_in_powers_of_ten": 1.0, "in_ωB97M-V": {"set_by": "the products' parting", "ΔH_kJ_per_mol": 382, "log10_of_the_prefactor_of_exp(−ΔH/RT)_per_s": 16.7}}}, "species": [{"species": "SiH3Br", "name": "bromosilane", "formula": "H3BrSi", "spin": "singlet", "starts_relaxed": {"by the learned potential": 16, "by DFT, until clearly higher": 3}, "in_PBE0-D3(BJ)": {"bonds_to_the_centre": [{"ligand": "H", "count": 3, "distances_Å": {"Si–H": 1.48}, "bond_order": 0.94, "relaxed_force_constant_N_per_m": 290, "ligand's_intrinsic_charge_e": -0.11}, {"ligand": "Br", "count": 1, "distances_Å": {"Si–Br": 2.217}, "bond_order": 0.96, "relaxed_force_constant_N_per_m": 234, "ligand's_intrinsic_charge_e": -0.28}], "angles_degrees": {"Br–Si–H": [108], "H–Si–H": [111]}, "centre's_charge_e": {"intrinsic": 0.62, "Bader": 2.69}, "dipole_moment_D": 1.25, "highest_filled_level_eV": -8.46, "orbital_gap_eV": 7.8, "zero_point_energy_kJ_per_mol": 67.2, "entropy_at_298_K_J_per_mol_K": 263, "strongest_harmonic_infrared_bands_[cm⁻¹,km/mol]": [[428, 40], [921, 284], [942, 96], [2240, 58], [2255, 161]], "atoms_Å": "Si 0.000 0.000 0.000; H -0.192 -1.029 -1.046; H -1.290 0.641 0.340; H 0.618 -0.595 1.205; Br 1.367 1.556 -0.791"}}, {"species": "SiH3", "name": "silyl radical", "formula": "H3Si", "spin": "doublet", "⟨S²⟩_in_ωB97M-V": 0.751, "starts_relaxed": {"by the learned potential": 16, "by DFT, until clearly higher": 3}, "in_PBE0-D3(BJ)": {"bonds_to_the_centre": [{"ligand": "H", "count": 3, "distances_Å": {"Si–H": 1.485}, "bond_order": 0.98, "relaxed_force_constant_N_per_m": 282, "ligand's_intrinsic_charge_e": -0.1}], "angles_degrees": {"H–Si–H": [111]}, "centre's_charge_e": {"intrinsic": 0.3, "Bader": 2.0}, "centre's_intrinsic_spin_population": 1.01, "dipole_moment_D": 0.01, "highest_filled_level_eV": -6.4, "orbital_gap_eV": 3.84, "zero_point_energy_kJ_per_mol": 55.4, "entropy_at_298_K_J_per_mol_K": 217, "strongest_harmonic_infrared_bands_[cm⁻¹,km/mol]": [[746, 54], [925, 114], [2195, 7], [2235, 209]], "atoms_Å": "Si 0.000 0.000 0.000; H 1.078 -0.775 -0.666; H 0.330 1.447 0.047; H -0.283 -0.531 1.358"}}, {"species": "Br", "name": "bromine atom", "formula": "Br", "smiles": "[Br]", "spin": "doublet", "⟨S²⟩_in_ωB97M-V": 0.752}], "run_times": ["search over shapes, conformers and spins, with the learned potential OrbMol-v2, 2 runs (4 to 5 atoms): 10 to 11 s each on 4 vCPUs (AMD EPYC).", "PBE0-D3(BJ) relaxations and vibrations, in the DFT code, 3 runs (1 to 5 atoms): 7 to 38 s each on 4 vCPUs (AMD EPYC, Intel Xeon).", "single points in four functionals, with PBE0's charges and bond orders, in the DFT code, 3 runs (1 to 5 atoms): 11 to 15 s each on 4 vCPUs (AMD EPYC, Intel Xeon).", "CCSD(T) in a triple-zeta basis, and MP2 in a quadruple-zeta one, in the DFT code, 3 runs (1 to 5 atoms): 4 to 7 s each on 4 vCPUs (AMD EPYC).", "PBE0-D3(BJ) single points of the two unrelaxed fragments, in the DFT code (4 atoms): 3 s on 4 vCPUs (AMD EPYC)."]}